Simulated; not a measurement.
{"formula": "Si2Te3S", "space_group": "Cm", "property": "Seebeck coefficient against doping and temperature", "of": {"carriers": "holes"}, "method": {"name": "Boltzmann equation at a constant relaxation time, on HSE06's bands with spin–orbit coupling, as our own script fitted them to its levels and r²SCAN's", "program": "The DFT code and BoltzTraP2 26.3.1", "known_error": "In our tests on 16 doped crystals with gaps under 1 eV in r²SCAN, it missed 66 measured coefficients by 20 μV/K in the median, and nine in ten by under 70."}, "notes": ["BoltzTraP2 interpolated the bands from 315 k-points that symmetry leaves distinct, and misses further points near the edges by about 1 meV.", "Each mass is that of one parabolic band with as many holes and the same conductivity or Seebeck coefficient.", "The values without an axis are for grains of all orientations side by side. In so low a symmetry the axes are the conductivity's principal ones, which are found anew at each doping and temperature.", "While one sign of carrier conducts, the coefficient depends on how the relaxation time changes with energy, and not on its length. The second set of values has scattering in proportion to the density of states, which in doped crystals missed measurements by more, nearly always falling short, and sometimes had the wrong sign.", "The highest power factor is sought among the dopings of 10¹⁷ to 10²¹ per cm³ that give the coefficient the carriers' own sign, and leave the Fermi level within 0.5 eV of the gap.", "Doping only moves the Fermi level in the static crystal's bands, which is crude at 10²¹ per cm³. Phonon drag and polarons are left out, and whether the crystal can be so doped or so heated isn't calculated.", "The remaining notes are on the crystal's structure and ground state.", "Without spin–orbit coupling, a narrow gap in r²SCAN+rVV10 of a compound of Sb, Te, Hg or Tl can be too wide as well as too narrow."], "caution": "Some of these results are doubtful; see the notes after them.", "values": {"net_doping_per_cm3": [1e+18, 1e+19, 1e+20, 1e+21], "seebeck_coefficient_microvolt_per_K": {"300 K": [614, 418, 231, 77], "600 K": [705, 507, 310, 124], "900 K": [738, 544, 346, 150]}, "seebeck_coefficient_with_scattering_by_density_of_states_microvolt_per_K": {"300 K": [518, 323, 153, 45], "600 K": [636, 438, 246, 80], "900 K": [648, 491, 295, 109]}, "seebeck_coefficient_by_axis_microvolt_per_K": {"best conducting": {"300 K": [611, 414, 228, 72], "600 K": [698, 500, 304, 131], "900 K": [748, 552, 354, 157]}, "second": {"300 K": [625, 428, 240, 82], "600 K": [714, 516, 319, 116], "900 K": [729, 536, 338, 141]}, "third": {"300 K": [602, 406, 222, 78], "600 K": [701, 503, 307, 125], "900 K": [737, 545, 348, 155]}}, "conductivity_over_relaxation_time_1e18_per_ohm_m_s": {"300 K": [0.019, 0.19, 1.9, 17], "600 K": [0.017, 0.17, 1.7, 15], "900 K": [0.014, 0.14, 1.4, 12]}, "conductivity_over_relaxation_time_by_axis_1e18_per_ohm_m_s": {"best conducting": {"300 K": [0.025, 0.25, 2.5, 21], "600 K": [0.021, 0.21, 2.1, 18], "900 K": [0.017, 0.17, 1.7, 15]}, "second": {"300 K": [0.021, 0.21, 2.1, 21], "600 K": [0.02, 0.2, 2.0, 18], "900 K": [0.017, 0.17, 1.7, 14]}, "third": {"300 K": [0.012, 0.12, 1.1, 9.7], "600 K": [0.0099, 0.099, 0.97, 8.4], "900 K": [0.0082, 0.081, 0.8, 7.0]}}, "undoped_seebeck_coefficient_microvolt_per_K": {"900 K": -446}, "undoped_seebeck_coefficient_with_scattering_by_density_of_states_microvolt_per_K": {"900 K": -773}, "undoped_seebeck_coefficient_by_axis_microvolt_per_K": {"best conducting": {"900 K": -528}, "second": {"900 K": -537}, "third": {"900 K": -207}}, "undoped_conductivity_over_relaxation_time_1e18_per_ohm_m_s": {"900 K": 0.0016}, "undoped_conductivity_over_relaxation_time_by_axis_1e18_per_ohm_m_s": {"best conducting": {"900 K": 0.0022}, "second": {"900 K": 0.0013}, "third": {"900 K": 0.0012}}, "undoped_carriers_of_each_sign_per_cm3": {"900 K": 2.5e+16}, "fermi_level_below_the_valence_band_top_eV": {"300 K": [-0.11, -0.05, 0.02, 0.13], "600 K": [-0.29, -0.17, -0.05, 0.11], "900 K": [-0.49, -0.31, -0.13, 0.08]}, "conductivity_mass_in_electron_masses": {"300 K": [1.5, 1.5, 1.5, 1.6], "600 K": [1.7, 1.7, 1.7, 1.9], "900 K": [2.0, 2.0, 2.0, 2.3]}, "seebeck_mass_in_electron_masses": {"300 K": [2.6, 2.6, 2.7, 2.7], "600 K": [2.6, 2.6, 2.6, 2.4], "900 K": [2.3, 2.3, 2.3, 2.0]}, "highest_power_factor_over_relaxation_time_1e10_W_per_m_K2_s": {"300 K": 13, "600 K": 25, "900 K": 29}, "doping_at_that_power_factor_per_cm3": {"300 K": 4e+20, "600 K": 5e+20, "900 K": 7e+20}, "seebeck_coefficient_at_that_power_factor_microvolt_per_K": {"300 K": 136, "600 K": 172, "900 K": 186}, "gap_of_these_bands_eV": 1.38}, "structure": {"cell": {"a": 11.691, "b": 6.172, "c": 6.511, "beta": 122.79}, "sites": [["Si", "4b", 0, 0.2403, 0], ["Te", "2a", 0.1334, 0, 0.366], ["Te", "2a", 0.3617, 0, 0.0793], ["Te", "2a", 0.6264, 0, 0.8926], ["S", "2a", 0.894, 0, 0.717]], "relaxed_in": "r²SCAN+rVV10", "starting_structure": "a calculated one from the Open Quantum Materials Database"}, "ground_state": {"method": "r²SCAN+rVV10", "program": "dft", "energy_above_hull_meV_per_atom": 52, "magnetic_order": "none"}, "notes_on_the_results": {"notes": ["The bands are r²SCAN's, corrected by a fit to HSE06's own levels at 54 k-points. Near the edges the fit misses a point that is left out of it by about 2 meV, on average.", "The bands have a gap of 1.38 eV, against a gap of 0.91 eV in r²SCAN with spin–orbit coupling.", "Within 0.3 eV of their top, the valence bands have maxima at a point near k = (0.75, 0, −0.67) (2 valleys, in one spin–orbit branch), at a point near k = (0.72, 0, −0.65) (2 valleys, in one spin–orbit branch, 0.04 eV lower) and at Γ (one valley, 0.04 eV lower). Here k is in the reciprocal axes of the conventional cell. Valleys with a barrier of under 15 meV between them count as one. Where the coupling parts the spins, a valley that is named for a point may lie beside it.", "At 900 K and light doping, the undoped crystal's own electrons and holes shrink the second set's values, which then hang on the gap.", "The undoped values hang on the gap, and the coefficient above all on the assumption that electrons and holes have the same relaxation time. At 900 K they hold only for a perfect crystal, since a real one's defects can outnumber so few carriers. At 300 and 600 K the gap is too wide for the sums to give them."]}, "run_times": {"this_property": ["r²SCAN single point, 2 runs (6 atoms): 7 s (48 k-points) and 18 s (200 k-points) on 4 vCPUs (AMD EPYC).", "r²SCAN single point with band energies (6 atoms, 120 k-points, bands at 199 k-points): 16 s on 16 vCPUs (AMD EPYC).", "r²SCAN single point with band energies, 2 runs (6 atoms, 120 k-points): 14 s (bands at 10 k-points) and 16 s (bands at 26 k-points) on 4 vCPUs (AMD EPYC).", "r²SCAN+SOC single point with band energies, 6 runs (6 atoms, 120 k-points): from 11 s (bands at 13 k-points) to 37 s (bands at 187 k-points) on 16 vCPUs (AMD EPYC), summing to 1.9 min.", "Gaussian-process model of a hybrid's correction to the bands, 3 runs: 1 to 2 s each on 4 vCPUs (AMD EPYC), summing to 5 s.", "HSE06+SOC single point with band energies, 2 runs (6 atoms, 36 k-points, light settings): 2.5 min (bands at 18 k-points) and 3.4 min (bands at 23 k-points) on 16 vCPUs (AMD EPYC).", "BoltzTraP2, band interpolation and Boltzmann transport (6 atoms, 10 bands, 315 irreducible k-points): 8 s on 4 vCPUs (AMD EPYC).", "BoltzTraP2, band interpolation and search for valleys (6 atoms, 10 bands, 315 irreducible k-points): 4 s on 4 vCPUs (AMD EPYC).", "Together these used 2.3 vCPU-hours."]}}